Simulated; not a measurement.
{"formula": "ScZn2", "space_group": "Imma", "property": "electric field gradients and quadrupole couplings", "method": {"name": "r²SCAN", "program": "dft", "known_error": "In our tests on 74 crystals, 83 quadrupole couplings of various elements lay typically 10% from the measured ones, and within 25% four times in five, though small ones can be far off."}, "notes": ["The gradients are for atoms at rest. Vzz is the tensor's principal value of largest size. A coupling is the size of eQVzz/h, for the isotope's tabulated quadrupole moment Q (Stone, IAEA, INDC(NDS)-0833, 2021)."], "caution": "Some of these results are doubtful; see the notes after them.", "structure": {"cell": {"a": 4.286, "b": 6.484, "c": 7.392}, "sites": [["Sc", "4e", 0, 0.25, 0.0182], ["Zn", "8h", 0, 0.0298, 0.6662]], "relaxed_in": "r²SCAN", "starting_structure": "a calculated one from the Open Quantum Materials Database"}, "values": {"sites": {"Sc": {"Vzz_1e21_V_per_m2": -2.04, "asymmetry": 0.16, "Vzz_axis": "along b (towards a neighbouring Sc)", "isotope": "45Sc", "quadrupole_coupling_size_MHz": 10.8, "highest_NQR_line_MHz": 2.31}, "Zn": {"Vzz_1e21_V_per_m2": 6.06, "asymmetry": 0.01, "isotope": "67Zn", "quadrupole_coupling_size_MHz": 17.9, "highest_NQR_line_MHz": 5.37}}}, "ground_state": {"method": "r²SCAN", "program": "dft", "energy_above_hull_meV_per_atom": 0, "magnetic_order": "none"}, "notes_on_the_results": {"notes": ["At Zn, a coarser mesh of k-points may change the gradient by up to a quarter, or by 0.04 × 10²¹ V/m² where it is small."]}, "run_times": {"this_property": ["r²SCAN single point with electric field gradients, 2 runs (6 atoms): 6 s (2,048 k-points) and 12 s (4,608 k-points) on 16 vCPUs (AMD EPYC)."]}}